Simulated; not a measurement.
{"reaction": "Zr(NMe2)3(OEt) → Zr(NMe2)3(OH) + C2H4", "what": "Loss of an alkene from OEt in tris(dimethylamido)(ethoxo)zirconium, in the gas", "ligands": {"NMe2": "dimethylamido", "OEt": "ethoxo", "OH": "hydroxo"}, "about": "Each species is calculated as one uncharged molecule in vacuum, in its lowest form found, whatever its form in a real solid, liquid or vapour. Molecules are chosen to fill series, and some have never been made.", "series": ["Loss of an alkene from OEt in M(NMe2)3(OEt), in the gas", "Loss of an alkene from X in Zr(NMe2)3X, in the gas", "Loss of an alkene from OEt in Zr(OEt)Z3, in the gas"], "method": {"program": "The DFT code, in Gaussian basis sets, with all electrons and scalar relativity (X2C).", "structures": "Shapes, conformers and spins were searched with the learned potential OrbMol-v2. The lowest few of each spin were then relaxed in PBE0-D3(BJ), which also gave the harmonic vibrations. That used x2c-TZVPPall on C and H, and the energies' basis on other atoms.", "energies": "Single points on those structures, each with a search for lower electronic states, in x2c-TZVPPall (quadruple zeta from K on) with added diffuse functions, and with no counterpoise correction. Open shells are unrestricted, and so is a singlet where that lowers it. Each species has the spin that is lowest in ωB97M-V, which is the main method. ωB97M(2) is a double hybrid.", "CCSD(T)": "On restricted Hartree–Fock orbitals, in x2c-TZVPPall, plus MP2's change on going to x2c-QZVPPall with added diffuse functions. Hf to Hg instead have cc-pwCVTZ-PP and cc-pwCVQZ-PP, with core potentials. The valence is correlated, with any shells just under it, and the rest is frozen. It isn't extrapolated to a complete basis.", "thermal_terms": "An ideal gas at 1 bar, of rigid rotors with PBE0-D3(BJ)'s unscaled harmonic vibrations. The entropy of modes under about 100 cm⁻¹ is damped by Grimme's formula. Only one conformer counts, so entropies and free energies of floppy molecules are rough. All the methods share these terms, and the spin–orbit shift.", "charges_and_bond_orders": "Intrinsic charges and spin populations come from the DFT code's own form of intrinsic atomic orbitals, and bond orders are Wiberg–Mayer indices in similar orbitals.", "spin_orbit_coupling": "Its shift is that of self-consistent two-component PBE0, in a triple-zeta basis with spin–orbit core potentials on heavy atoms. A light degenerate radical has its first-order lowering instead, and a free F, Cl or Br atom has its hydride's shift plus that lowering (an atom's from the DFT code's built-in PBE atom)."}, "check_against_measurements": "This kind of step is unchecked, as the check had no such case. On 16 measured enthalpies of reductive elimination (of H2, CH4, SiH4 or a halogen, mostly from groups 13 and 14), ωB97M-V is off by a mean of 11 kJ/mol (3.7%), and passes the marks that were set beforehand.", "check_of_the_search": "Of 139 random reactions that were searched again, with 2.5 times the effort and other random starts, 0 of 263 species and 2 of 32 saddles came out over 4 kJ/mol lower. The largest fall in a barrier was 41 kJ/mol (13%). The reaction enthalpies moved by a mean of 0.1 kJ/mol (0.04%). That leaves out 1 whose repeat hadn't ended.", "products_less_reactants": {"enthalpy_at_298_K_kJ_per_mol": {"ωB97M-V": 62.1, "PBE0-D3(BJ)": 77.4, "r²SCAN-D4": 70.1, "ωB97M(2)": 65.0, "CCSD(T)": 60.1}, "agreement": "The 5 values agree on its sign. They span 17 kJ/mol, or 28% of ωB97M-V's.", "its_parts_kJ_per_mol": {"ωB97M-V electronic energy": 75.5, "spin–orbit shift": 0.0, "PBE0-D3(BJ) zero-point energy": -17.6, "heating to 298 K": 4.2}, "PBE0-D3(BJ)_entropy_at_298_K_J_per_mol_K": 169, "ωB97M-V_Gibbs_energy_at_1_bar_kJ_per_mol": {"298 K": 12, "500 K": -25, "700 K": -63}, "D3(BJ)_dispersion's_part_of_PBE0's_value_kJ_per_mol": 10.3}, "barrier": {"path": "One step, in the reactant's spin, in which a hydrogen moves from the alkyl group's second carbon to the ligand's donor atom, whose bond to that group breaks. No other mechanism was searched, and one may be faster.", "search": "It's the lowest found in 48 tries with the learned potential OrbMol-v2, refined in PBE0-D3(BJ). It was followed downhill to both sides in PBE0-D3(BJ) too.", "check_against_measurements": "This kind of step is unchecked, as the check had no such case. A check on 9 measured activation energies (of β-hydride elimination from alkyls of B, Al and Ga, and of the decay of SiH4, Si2H6 and GeH4) missed its marks, as only 5 gave a saddle in PBE0. With ωB97M-V added for such saddles, 9 of the same cases give one, and ωB97M-V is off by a mean of 10 kJ/mol (6.3%), and most on Si2H6, whose saddle lies under its products. Its changes between like molecules are 83% off, and too few are clear for a verdict.", "from_the_separate_reactants_to_the_saddle_without_tunnelling": {"enthalpy_at_298_K_kJ_per_mol": {"ωB97M-V": 276.8, "PBE0-D3(BJ)": 272.4, "r²SCAN-D4": 259.5, "ωB97M(2)": 277.1, "CCSD(T)": 278.5}, "agreement": "The 5 values agree on its sign. They span 19 kJ/mol, or 7% of ωB97M-V's.", "its_parts_kJ_per_mol": {"ωB97M-V electronic energy": 298.1, "spin–orbit shift": 0.0, "PBE0-D3(BJ) zero-point energy": -21.4, "heating to 298 K": 0.2}, "PBE0-D3(BJ)_entropy_at_298_K_J_per_mol_K": -5, "ωB97M-V_Gibbs_energy_at_1_bar_kJ_per_mol": {"298 K": 278, "500 K": 279, "700 K": 279}, "D3(BJ)_dispersion's_part_of_PBE0's_value_kJ_per_mol": -1.6}, "saddle_in_PBE0-D3(BJ)": {"imaginary_wavenumber_cm⁻¹": 1802, "breaking": [{"bond": "C–H", "length_Å": 1.504, "order": 0.35}, {"bond": "O–C", "length_Å": 1.746, "order": 0.57}], "forming": [{"bond": "O–H", "length_Å": 1.174, "order": 0.45}], "moving_hydrogen's_intrinsic_charge_e": 0.34, "centre's_intrinsic_charge_e": 1.42, "atoms_Å": "Zr 0.000 0.000 0.000; C 1.669 -1.864 1.485; N 0.598 -0.923 1.708; C 0.239 -0.790 3.093; H 1.928 -1.920 0.418; H 2.588 -1.581 2.018; H 1.397 -2.881 1.800; H 1.089 -0.457 3.705; H -0.566 -0.061 3.209; H -0.111 -1.743 3.515; C -1.112 -0.834 -2.603; N -0.817 -1.349 -1.289; C -1.078 -2.758 -1.170; H -2.172 -0.960 -2.865; H -0.896 0.241 -2.662; H -0.515 -1.324 -3.386; H -0.488 -3.346 -1.888; H -0.831 -3.110 -0.166; H -2.136 -2.992 -1.354; C -0.945 2.512 1.222; N -1.414 1.401 0.426; C -2.794 1.531 0.043; H 0.115 2.393 1.480; H -1.499 2.602 2.167; H -1.039 3.470 0.692; H -3.456 1.574 0.920; H -2.973 2.447 -0.540; H -3.103 0.679 -0.564; C 2.845 2.947 -1.115; C 1.697 2.437 -1.786; O 1.558 0.971 -0.848; H 2.474 1.621 -0.508; H 2.708 3.781 -0.438; H 3.794 2.914 -1.637; H 0.723 2.883 -1.606; H 1.799 2.004 -2.775"}}, "rates": {"method": "Transition-state theory for this one path, with no tunnelling or recrossing. It's capped where the step or its reverse would outrun the collisions of hard spheres 5 Å across. It's the forward rate alone, in the high-pressure limit, so a small molecule at a reactor's pressure can be far slower, and a surface far faster. The rates aren't checked against measurements, and an error of 10 kJ/mol changes one 8-fold at 300 °C. The methods share their entropies, whose error can be tenfold too, and isn't in the spread.", "200 °C": {"log10_of_the_rate_per_s": {"ωB97M-V": -17.8, "PBE0-D3(BJ)": -17.3, "r²SCAN-D4": -15.9, "ωB97M(2)": -17.8, "CCSD(T)": -18.0}, "spread_across_methods_in_powers_of_ten": 2.1, "in_ωB97M-V": {"set_by": "the saddle", "ΔH_kJ_per_mol": 278, "log10_of_the_prefactor_of_exp(−ΔH/RT)_per_s": 12.9}}, "300 °C": {"log10_of_the_rate_per_s": {"ωB97M-V": -12.3, "PBE0-D3(BJ)": -11.9, "r²SCAN-D4": -10.8, "ωB97M(2)": -12.4, "CCSD(T)": -12.5}, "spread_across_methods_in_powers_of_ten": 1.7, "in_ωB97M-V": {"set_by": "the saddle", "ΔH_kJ_per_mol": 278, "log10_of_the_prefactor_of_exp(−ΔH/RT)_per_s": 13.0}}, "400 °C": {"log10_of_the_rate_per_s": {"ωB97M-V": -8.5, "PBE0-D3(BJ)": -8.1, "r²SCAN-D4": -7.1, "ωB97M(2)": -8.5, "CCSD(T)": -8.6}, "spread_across_methods_in_powers_of_ten": 1.5, "in_ωB97M-V": {"set_by": "the saddle", "ΔH_kJ_per_mol": 279, "log10_of_the_prefactor_of_exp(−ΔH/RT)_per_s": 13.1}}}, "species": [{"species": "Zr(NMe2)3(OEt)", "name": "tris(dimethylamido)(ethoxo)zirconium", "formula": "C8H23N3OZr", "spin": "singlet", "starts_relaxed": {"by the learned potential": 40, "by DFT, until clearly higher": 2}, "in_PBE0-D3(BJ)": {"bonds_to_the_centre": [{"ligand": "NMe2", "count": 3, "distances_Å": {"Zr–N": 2.045}, "bond_order": 0.95, "relaxed_force_constant_N_per_m": 281, "ligand's_intrinsic_charge_e": -0.34}, {"ligand": "OEt", "count": 1, "distances_Å": {"Zr–O": 1.946}, "bond_order": 0.92, "relaxed_force_constant_N_per_m": 326, "ligand's_intrinsic_charge_e": -0.41}], "angles_degrees": {"N–Zr–N": [107, 108], "N–Zr–O": [111, 112]}, "centre's_charge_e": {"intrinsic": 1.43, "Bader": 2.45}, "dipole_moment_D": 0.44, "highest_filled_level_eV": -5.86, "orbital_gap_eV": 5.56, "zero_point_energy_kJ_per_mol": 821.9, "entropy_at_298_K_J_per_mol_K": 638, "strongest_harmonic_infrared_bands_[cm⁻¹,km/mol]": [[542, 218], [985, 397], [1213, 651], [2963, 711], [2996, 391]], "atoms_Å": "Zr 0.000 0.000 0.000; C 2.101 -1.627 1.321; N 0.891 -0.897 1.608; C 0.581 -0.868 3.011; H 2.314 -1.629 0.245; H 2.978 -1.192 1.823; H 2.029 -2.679 1.634; H 1.388 -0.405 3.600; H -0.334 -0.300 3.188; H 0.431 -1.880 3.415; C -1.117 -1.136 -2.558; N -0.752 -1.475 -1.205; C -0.898 -2.881 -0.934; H -2.174 -1.362 -2.765; H -0.972 -0.067 -2.747; H -0.514 -1.681 -3.299; H -0.286 -3.496 -1.611; H -0.594 -3.107 0.090; H -1.940 -3.212 -1.054; C -1.239 2.337 1.381; N -1.566 1.092 0.731; C -2.985 0.879 0.629; H -0.154 2.483 1.428; H -1.613 2.370 2.415; H -1.660 3.205 0.851; H -3.461 0.836 1.620; H -3.481 1.685 0.069; H -3.193 -0.063 0.118; C 3.545 1.698 -0.551; C 2.312 1.911 -1.405; O 1.246 1.133 -0.974; H 3.865 0.655 -0.593; H 3.336 1.948 0.491; H 4.370 2.325 -0.898; H 2.024 2.971 -1.382; H 2.539 1.669 -2.451"}}, {"species": "Zr(NMe2)3(OH)", "name": "tris(dimethylamido)(hydroxo)zirconium", "formula": "C6H19N3OZr", "spin": "singlet", "starts_relaxed": {"by the learned potential": 32, "by DFT, until clearly higher": 1}, "in_PBE0-D3(BJ)": {"bonds_to_the_centre": [{"ligand": "NMe2", "count": 3, "distances_Å": {"Zr–N": 2.04}, "bond_order": 0.97, "relaxed_force_constant_N_per_m": 286, "ligand's_intrinsic_charge_e": -0.33}, {"ligand": "OH", "count": 1, "distances_Å": {"Zr–O": 1.956}, "bond_order": 0.91, "relaxed_force_constant_N_per_m": 260, "ligand's_intrinsic_charge_e": -0.45}], "angles_degrees": {"N–Zr–N": [106, 107], "N–Zr–O": [111, 112, 113]}, "centre's_charge_e": {"intrinsic": 1.45, "Bader": 2.46}, "dipole_moment_D": 0.52, "highest_filled_level_eV": -5.89, "orbital_gap_eV": 5.56, "zero_point_energy_kJ_per_mol": 670.1, "entropy_at_298_K_J_per_mol_K": 588, "strongest_harmonic_infrared_bands_[cm⁻¹,km/mol]": [[653, 174], [985, 407], [2964, 708], [2998, 284], [4023, 167]], "atoms_Å": "Zr 0.000 0.000 0.000; C -2.423 -1.543 -0.761; N -0.983 -1.618 -0.762; C -0.493 -2.811 -1.396; H -2.841 -1.557 -1.778; H -2.876 -2.378 -0.206; H -2.768 -0.618 -0.284; H -0.844 -3.717 -0.881; H 0.598 -2.825 -1.390; H -0.827 -2.886 -2.442; C 0.293 1.005 2.779; N -0.201 -0.124 2.029; C -0.812 -1.120 2.867; H 1.069 0.709 3.500; H 0.741 1.753 2.115; H -0.505 1.510 3.343; H -1.181 -1.952 2.264; H -1.659 -0.712 3.439; H -0.099 -1.527 3.599; C 2.438 0.137 -1.749; N 1.983 -0.237 -0.432; C 3.060 -0.662 0.422; H 1.603 0.482 -2.370; H 2.907 -0.708 -2.274; H 3.174 0.953 -1.715; H 2.684 -0.918 1.414; H 3.573 -1.547 0.018; H 3.822 0.123 0.542; O -0.677 1.682 -0.736; H -1.180 2.477 -0.867"}}, {"species": "C2H4", "name": "ethylene", "formula": "C2H4", "smiles": "C=C", "spin": "singlet"}], "run_times": ["search over shapes, conformers and spins, with the learned potential OrbMol-v2, 3 runs (6 to 36 atoms): 14 to 482 s each on 4 vCPUs (AMD EPYC).", "PBE0-D3(BJ) relaxations and vibrations, in the DFT code, 2 runs (30 to 36 atoms): 176 to 700 s each on 16 vCPUs (AMD EPYC).", "single points in four functionals, with PBE0's charges and bond orders, in the DFT code, 3 runs (30 to 36 atoms): 112 to 302 s each on 16 vCPUs (AMD EPYC).", "PBE0-D3(BJ) relaxations and vibrations, in the DFT code (6 atoms): 10 s on 4 vCPUs (AMD EPYC).", "single points in four functionals, with PBE0's charges and bond orders, in the DFT code (6 atoms): 17 s on 4 vCPUs (AMD EPYC).", "PBE0 single points without and with spin–orbit coupling, in the DFT code, 2 runs (36 atoms): 45 s each on 16 vCPUs (AMD EPYC).", "CCSD(T) in a triple-zeta basis, and MP2 in a quadruple-zeta one, in the DFT code, 3 runs (30 to 36 atoms): 58 to 71 s each on one H200.", "PBE0 single points without and with spin–orbit coupling, in the DFT code (30 atoms): 19 s on 8 vCPUs (AMD EPYC).", "PBE0 single points without and with spin–orbit coupling, in the DFT code (6 atoms): 3 s on 4 vCPUs (AMD EPYC).", "CCSD(T) in a triple-zeta basis, and MP2 in a quadruple-zeta one, in the DFT code (6 atoms): 5 s on 4 vCPUs (AMD EPYC).", "search for the saddle point, with the learned potential OrbMol-v2 (36 atoms): 1,234 s on 4 vCPUs (AMD EPYC).", "PBE0-D3(BJ) saddle search and vibrations, in the DFT code (36 atoms): 1,543 s on 16 vCPUs (AMD EPYC)."]}